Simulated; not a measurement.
{"formula": "SrPd2Ge", "space_group": "P6_3/mmc", "property": "orbital make-up of the electronic states", "method": {"name": "r²SCAN, with Löwdin's projections of the states", "program": "our DFT code", "known_error": "In our tests on 61 crystals, our DFT code and VASP agreed within 0.05 eV on a centre and 1 point on a share nine times in ten, but another choice of orbitals often changes a share by 10 to 60% of itself, and typically moves a centre by 0.1 eV, or by 0.3 for an early metal's d and 0.7 for a metal's p."}, "notes": ["Our DFT code projects the states on free atoms' orbitals, made orthogonal by Löwdin's method, and our own script averages over energy, so counts and shares are approximate.", "A shell's centre is the mean energy of the middle 80% of its filled states, over all its element's atoms, and its marks are the means around their 10% and 90% points. Its count includes its share of the bonds, so a formally empty shell has one too.", "Energies are from the Fermi level, and states are counted down to −12 eV, or −17 for Ge 4s and Ge 4p. A shell may have gaps between its marks, so its centre is a mean and needn't be a level. Weight in a distant band can pull a mark far out, and the centre too.", "Densities of states are of both spins, and are converged to about 5%, except beside narrow peaks and in dips. Those at the Fermi level are averaged over about 0.1 eV, so beside a steep edge they take in its tail.", "The rest of the states lies in shells that aren't named, such as most elements' outer s, or in no orbital, as between the atoms. Most metals' empty p shells aren't projected on, so their neighbours' counts and shares take in part of that weight.", "The empty d shell of Sr is projected on for the shares, and not for the counts.", "The d shell of Sr is wide enough to take in part of the neighbours' states, so its weight at the Fermi level can be too high."], "values": {"filled_shells": {"Pd 4d": {"electrons_per_atom": 9.4, "centre_eV": -3.25, "lower_mark_eV": -4.9, "upper_mark_eV": -1.9}, "Ge 4s": {"electrons_per_atom": 1.5, "centre_eV": -8.99, "lower_mark_eV": -9.9, "upper_mark_eV": -3.0}, "Ge 4p": {"electrons_per_atom": 3.2, "centre_eV": -3.13, "lower_mark_eV": -5.5, "upper_mark_eV": -0.4}}, "states_at_the_fermi_level_per_eV_per_atom": 0.49, "mean_states_per_eV_per_atom_in_ranges_from_the_fermi_level": {"−1.5 to 0 eV": 0.39, "−0.3 to 0 eV": 0.51, "0 to 0.3 eV": 0.51, "0 to 1.5 eV": 0.45}, "shares_at_the_fermi_level_percent": {"Ge 4p": 35, "Pd 4d": 29, "Sr 4d": 17, "Ge 4s": 2, "the rest": 17}, "states_at_the_fermi_level_per_eV_per_atom_of_its_element": {"Sr 4d": 0.34, "Pd 4d": 0.28, "Ge 4s": 0.041, "Ge 4p": 0.7}}, "structure": {"cell": {"a": 4.369, "c": 10.539}, "sites": [["Sr", "2c", "1/3", "2/3", 0.25], ["Pd", "4f", "1/3", "2/3", 0.5486], ["Ge", "2a", 0, 0, 0]], "relaxed_in": "r²SCAN", "starting_structure": "a calculated one from the Alexandria database"}, "ground_state": {"method": "r²SCAN", "program": "our DFT code", "energy_above_hull_meV_per_atom": 42, "magnetic_order": "none"}, "notes_on_the_results": {"notes": ["Within 1.5 eV of the Fermi level the density of states, per eV and atom and averaged over about 0.1 eV, is highest (0.63) at the upper end of that range. Within 1.5 eV of the Fermi level it is lowest (0.29) at −1.10 eV.", "The remaining notes are on the crystal's structure and ground state.", "Another structure of this formula, one from Alexandria in space group Pnma, lies 36 meV per atom below the crystal."]}, "run_times": {"this_property": ["Our DFT code, r²SCAN single point with density of states, 2 runs (8 atoms, 324 k-points, 2,023-point k-mesh for the density of states): 62 to 63 s each on 4 vCPUs (Intel Xeon).", "Of these, the runs added for the analysis of the shells (methods run: r²SCAN) used 4.2 vCPU-minutes.", "Of these, the runs added for the analysis of the Fermi level (methods run: r²SCAN) used 4.1 vCPU-minutes.", "A calculation may also rest on runs that weren't added for it."]}}